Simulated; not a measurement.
{"series": "Atoms on a site of W, beside a vacancy on a site of Se, in monolayer WSe₂", "what_changes": "what is put in", "about": "These values are gathered from the members' own records, and the series may have further members that aren't given here. A pair of members is compared in the methods that have both. The methods disagree on it if two put it in opposite orders, each by more than any stated margin, and it's otherwise too close to tell if one is within that margin. Signs are counted likewise. A percentage is null where the mean size is within the margin. Agreement between methods doesn't show that they're right.", "quantities": [{"quantity": "the neutral defect's formation energy, with every element from its own phase, in eV", "methods_and_checks": ["Plane-wave DFT, of single defects or pairs in free-standing monolayers, in cells of 72 to 252 sites at Γ, with no spin–orbit coupling. Each charge's lowest shape and spin was searched for, and charged cells are corrected to a lone defect. HSE06, r²SCAN+rVV10 and rev-vdW-DF2 are relaxed on their own lattices. The screened hybrid, whose exact exchange follows the sheet's screening, is a single point on HSE06's structure. X_Y is X on a site of Y, v a vacancy, ad an adatom and i an interstitial. The levels missed their lab check, by about 15% of the gap against 12 that were measured on substrates, and ordered those no better than chance. HSE06's type of doping was right in 24 of 26 cases. No formation energy was checked against a measurement."], "members": [{"member": "v_W–v_Se", "HSE06": 6.85, "r²SCAN+rVV10": 6.36, "rev-vdW-DF2": 6.01}, {"member": "Al_W–v_Se", "HSE06": 4.4, "r²SCAN+rVV10": 4.14, "rev-vdW-DF2": 4.05}, {"member": "Si_W–v_Se", "HSE06": 5.15, "r²SCAN+rVV10": 4.93, "rev-vdW-DF2": 4.85}, {"member": "Sc_W–v_Se", "HSE06": 2.2, "r²SCAN+rVV10": 1.88, "rev-vdW-DF2": 1.98}, {"member": "Ti_W–v_Se", "HSE06": 2.1, "r²SCAN+rVV10": 1.9, "rev-vdW-DF2": 1.92}, {"member": "V_W–v_Se", "note": "Its reservoir is a metal that HSE06 suits poorly. In rev-vdW-DF2 a carrier spreads over the cell, unlike in HSE06.", "HSE06": 2.61, "r²SCAN+rVV10": 2.58, "rev-vdW-DF2": 2.48}, {"member": "Cr_W–v_Se", "note": "Its reservoir is a metal that HSE06 suits poorly. At the charge 0, r²SCAN+rVV10 has another shape or spin than HSE06, and rev-vdW-DF2 starts from that.", "HSE06": 3.73, "r²SCAN+rVV10": 3.37, "rev-vdW-DF2": 3.08}, {"member": "Mn_W–v_Se", "note": "Its reservoir is a metal that HSE06 suits poorly.", "HSE06": 3.89, "r²SCAN+rVV10": 3.35, "rev-vdW-DF2": 3.29}, {"member": "Fe_W–v_Se", "note": "Its reservoir is a metal that HSE06 suits poorly. At the charge 0, r²SCAN+rVV10 has another shape or spin than HSE06, and rev-vdW-DF2 starts from that.", "HSE06": 4.69, "r²SCAN+rVV10": 4.52, "rev-vdW-DF2": 3.78}, {"member": "Co_W–v_Se", "note": "Its reservoir is a metal that HSE06 suits poorly.", "HSE06": 4.89, "r²SCAN+rVV10": 4.56, "rev-vdW-DF2": 4.2}, {"member": "Ni_W–v_Se", "note": "Its reservoir is a metal that HSE06 suits poorly.", "HSE06": 4.94, "r²SCAN+rVV10": 4.73, "rev-vdW-DF2": 4.54}, {"member": "Cu_W–v_Se", "HSE06": 6.23, "r²SCAN+rVV10": 5.92, "rev-vdW-DF2": 5.81}, {"member": "Zn_W–v_Se", "HSE06": 5.93, "r²SCAN+rVV10": 5.61, "rev-vdW-DF2": 5.53}, {"member": "Zr_W–v_Se", "HSE06": 1.72, "r²SCAN+rVV10": 1.52, "rev-vdW-DF2": 1.57}, {"member": "Nb_W–v_Se", "note": "In rev-vdW-DF2 a carrier spreads over the cell, unlike in HSE06.", "HSE06": 1.93, "r²SCAN+rVV10": 1.86, "rev-vdW-DF2": 1.84}, {"member": "Mo_W–v_Se", "HSE06": 2.56, "r²SCAN+rVV10": 2.49, "rev-vdW-DF2": 2.33}, {"member": "Ru_W–v_Se", "note": "Its reservoir is a metal that HSE06 suits poorly.", "HSE06": 3.47, "r²SCAN+rVV10": 3.64, "rev-vdW-DF2": 3.46}, {"member": "Pd_W–v_Se", "note": "Its reservoir is a metal that HSE06 suits poorly.", "HSE06": 5.04, "r²SCAN+rVV10": 5.01, "rev-vdW-DF2": 4.76}, {"member": "Sn_W–v_Se", "note": "At the charge 0, r²SCAN+rVV10 has another shape or spin than HSE06, and rev-vdW-DF2 starts from that.", "HSE06": 6.24, "r²SCAN+rVV10": 5.84, "rev-vdW-DF2": 5.58}, {"member": "Sb_W–v_Se", "HSE06": 6.46, "r²SCAN+rVV10": 6.07, "rev-vdW-DF2": 5.76}, {"member": "Hf_W–v_Se", "HSE06": 1.95, "r²SCAN+rVV10": 1.75, "rev-vdW-DF2": 1.79}, {"member": "Ta_W–v_Se", "note": "In rev-vdW-DF2 a carrier spreads over the cell, unlike in HSE06.", "HSE06": 2.1, "r²SCAN+rVV10": 2.08, "rev-vdW-DF2": 2.02}, {"member": "Re_W–v_Se", "note": "Its reservoir is a metal that HSE06 suits poorly.", "HSE06": 3.64, "r²SCAN+rVV10": 3.71, "rev-vdW-DF2": 3.56}, {"member": "Pt_W–v_Se", "note": "Its reservoir is a metal that HSE06 suits poorly.", "HSE06": 4.92, "r²SCAN+rVV10": 4.95, "rev-vdW-DF2": 4.74}], "agreement": {"margin": 0.1, "all methods": {"on_each_member's_sign": {"agree": 24, "disagree": 0}, "on_each_pair's_order": {"agree": 251, "disagree": 4, "too_close_to_tell": 21}}, "r²SCAN+rVV10 against HSE06": {"on_each_member's_sign": {"agree": 24, "disagree": 0}, "on_each_pair's_order": {"agree": 254, "disagree": 3, "too_close_to_tell": 19}, "mean_difference": -0.203, "mean_absolute_difference_as_percent_of_the_mean_size": 5.5, "mean_absolute_difference_in_changes_between_members_as_percent_of_their_mean_size": 10.9}, "rev-vdW-DF2 against HSE06": {"on_each_member's_sign": {"agree": 24, "disagree": 0}, "on_each_pair's_order": {"agree": 255, "disagree": 4, "too_close_to_tell": 17}, "mean_difference": -0.363, "mean_absolute_difference_as_percent_of_the_mean_size": 8.9, "mean_absolute_difference_in_changes_between_members_as_percent_of_their_mean_size": 15.7}}}, {"quantity": "the (+1/0) level, in eV above the middle of each method's own gap", "methods_and_checks": ["Plane-wave DFT, of single defects or pairs in free-standing monolayers, in cells of 72 to 252 sites at Γ, with no spin–orbit coupling. Each charge's lowest shape and spin was searched for, and charged cells are corrected to a lone defect. HSE06, r²SCAN+rVV10 and rev-vdW-DF2 are relaxed on their own lattices. The screened hybrid, whose exact exchange follows the sheet's screening, is a single point on HSE06's structure. X_Y is X on a site of Y, v a vacancy, ad an adatom and i an interstitial. The levels missed their lab check, by about 15% of the gap against 12 that were measured on substrates, and ordered those no better than chance. HSE06's type of doping was right in 24 of 26 cases. No formation energy was checked against a measurement."], "members": [{"member": "v_W–v_Se", "note": "HSE06's gap is 2.08 eV.", "HSE06": -1.02, "screened hybrid": -0.99, "r²SCAN+rVV10": -0.96, "rev-vdW-DF2": -0.94}, {"member": "Al_W–v_Se", "note": "HSE06's gap is 2.08 eV.", "HSE06": -0.9, "screened hybrid": -0.87, "r²SCAN+rVV10": -0.83, "rev-vdW-DF2": -0.79}, {"member": "Si_W–v_Se", "note": "HSE06's gap is 2.08 eV.", "HSE06": -0.87, "screened hybrid": -0.82, "r²SCAN+rVV10": -0.77, "rev-vdW-DF2": -0.8}, {"member": "Sc_W–v_Se", "note": "HSE06's gap is 2.08 eV. At the charge +1, r²SCAN+rVV10 has another shape or spin than HSE06, and rev-vdW-DF2 starts from that.", "HSE06": -1.11, "screened hybrid": -1.11, "r²SCAN+rVV10": -1.06, "rev-vdW-DF2": -1.02}, {"member": "Ti_W–v_Se", "note": "HSE06's gap is 2.08 eV. At the charge +1, r²SCAN+rVV10 has another shape or spin than HSE06, and rev-vdW-DF2 starts from that.", "HSE06": -1.16, "screened hybrid": -1.15, "r²SCAN+rVV10": -1.09}, {"member": "V_W–v_Se", "note": "HSE06's gap is 2.08 eV.", "HSE06": -1.18, "screened hybrid": -1.15, "r²SCAN+rVV10": -1.1}, {"member": "Cr_W–v_Se", "note": "HSE06's gap is 2.08 eV. At the charge 0, r²SCAN+rVV10 has another shape or spin than HSE06, and rev-vdW-DF2 starts from that.", "HSE06": -1.05, "screened hybrid": -1.04, "r²SCAN+rVV10": -1.01, "rev-vdW-DF2": -1.37}, {"member": "Mn_W–v_Se", "note": "HSE06's gap is 2.08 eV.", "HSE06": -0.88, "screened hybrid": -0.89, "r²SCAN+rVV10": -0.9, "rev-vdW-DF2": -1.17}, {"member": "Fe_W–v_Se", "note": "HSE06's gap is 2.08 eV. At the charge 0, r²SCAN+rVV10 has another shape or spin than HSE06, and rev-vdW-DF2 starts from that.", "HSE06": -0.94, "screened hybrid": -0.74, "r²SCAN+rVV10": -0.7, "rev-vdW-DF2": -0.83}, {"member": "Co_W–v_Se", "note": "HSE06's gap is 2.08 eV.", "HSE06": -0.75, "screened hybrid": -0.72, "r²SCAN+rVV10": -0.66, "rev-vdW-DF2": -0.58}, {"member": "Ni_W–v_Se", "note": "HSE06's gap is 2.08 eV.", "HSE06": -0.77, "screened hybrid": -0.72, "r²SCAN+rVV10": -0.7, "rev-vdW-DF2": -0.72}, {"member": "Cu_W–v_Se", "note": "HSE06's gap is 2.08 eV.", "HSE06": -0.82, "screened hybrid": -0.8, "r²SCAN+rVV10": -0.77, "rev-vdW-DF2": -0.72}, {"member": "Zn_W–v_Se", "note": "HSE06's gap is 2.08 eV.", "HSE06": -0.83, "screened hybrid": -0.82, "r²SCAN+rVV10": -0.79, "rev-vdW-DF2": -0.75}, {"member": "Zr_W–v_Se", "note": "HSE06's gap is 2.08 eV.", "HSE06": -1.2, "screened hybrid": -1.15, "r²SCAN+rVV10": -1.08, "rev-vdW-DF2": -1.08}, {"member": "Nb_W–v_Se", "note": "HSE06's gap is 2.08 eV. The defect overlaps its images, so this value depends on the cell's size.", "HSE06": -1.31, "screened hybrid": -1.25}, {"member": "Mo_W–v_Se", "note": "No such level was found in or near the gap."}, {"member": "Ru_W–v_Se", "note": "HSE06's gap is 2.08 eV.", "HSE06": -0.87, "screened hybrid": -0.8, "r²SCAN+rVV10": -0.78, "rev-vdW-DF2": -0.8}, {"member": "Pd_W–v_Se", "note": "HSE06's gap is 2.08 eV.", "HSE06": -0.64, "screened hybrid": -0.6, "r²SCAN+rVV10": -0.6, "rev-vdW-DF2": -0.64}, {"member": "Sn_W–v_Se", "note": "HSE06's gap is 2.08 eV. At the charge 0, r²SCAN+rVV10 has another shape or spin than HSE06, and rev-vdW-DF2 starts from that.", "HSE06": -0.91, "screened hybrid": -0.88, "r²SCAN+rVV10": -0.84, "rev-vdW-DF2": -0.79}, {"member": "Sb_W–v_Se", "note": "HSE06's gap is 2.08 eV.", "HSE06": -0.95, "screened hybrid": -0.91, "r²SCAN+rVV10": -0.87, "rev-vdW-DF2": -0.82}, {"member": "Hf_W–v_Se", "note": "HSE06's gap is 2.08 eV.", "HSE06": -1.2, "screened hybrid": -1.16, "r²SCAN+rVV10": -1.09, "rev-vdW-DF2": -1.08}, {"member": "Ta_W–v_Se", "note": "HSE06's gap is 2.08 eV. The defect overlaps its images, so this value depends on the cell's size. At the charge +1 the carrier is lower when spread over the cell in HSE06, where a higher state that holds it is counted.", "HSE06": -1.31, "screened hybrid": -1.26}, {"member": "Re_W–v_Se", "note": "HSE06's gap is 2.08 eV.", "HSE06": -0.61, "screened hybrid": -0.59, "r²SCAN+rVV10": -0.57, "rev-vdW-DF2": -0.5}, {"member": "Pt_W–v_Se", "note": "HSE06's gap is 2.08 eV.", "HSE06": -0.64, "screened hybrid": -0.6, "r²SCAN+rVV10": -0.6, "rev-vdW-DF2": -0.64}], "agreement": {"margin": 0.1, "all methods": {"on_each_member's_sign": {"agree": 23, "disagree": 0}, "on_each_pair's_order": {"agree": 161, "disagree": 4, "too_close_to_tell": 88}}, "screened hybrid against HSE06": {"on_each_member's_sign": {"agree": 23, "disagree": 0}, "on_each_pair's_order": {"agree": 181, "disagree": 0, "too_close_to_tell": 72}, "mean_difference": 0.0391, "mean_absolute_difference_as_percent_of_the_mean_size": 4.2, "mean_absolute_difference_in_changes_between_members_as_percent_of_their_mean_size": 14.6}, "r²SCAN+rVV10 against HSE06": {"on_each_member's_sign": {"agree": 21, "disagree": 0}, "on_each_pair's_order": {"agree": 134, "disagree": 0, "too_close_to_tell": 76}, "mean_difference": 0.0729, "mean_absolute_difference_as_percent_of_the_mean_size": 8.1, "mean_absolute_difference_in_changes_between_members_as_percent_of_their_mean_size": 22.6}, "rev-vdW-DF2 against HSE06": {"on_each_member's_sign": {"agree": 19, "disagree": 0}, "on_each_pair's_order": {"agree": 101, "disagree": 4, "too_close_to_tell": 66}, "mean_difference": 0.0484, "mean_absolute_difference_as_percent_of_the_mean_size": 12.6, "mean_absolute_difference_in_changes_between_members_as_percent_of_their_mean_size": 58.7}}}, {"quantity": "the (0/-1) level, in eV above the middle of each method's own gap", "methods_and_checks": ["Plane-wave DFT, of single defects or pairs in free-standing monolayers, in cells of 72 to 252 sites at Γ, with no spin–orbit coupling. Each charge's lowest shape and spin was searched for, and charged cells are corrected to a lone defect. HSE06, r²SCAN+rVV10 and rev-vdW-DF2 are relaxed on their own lattices. The screened hybrid, whose exact exchange follows the sheet's screening, is a single point on HSE06's structure. X_Y is X on a site of Y, v a vacancy, ad an adatom and i an interstitial. The levels missed their lab check, by about 15% of the gap against 12 that were measured on substrates, and ordered those no better than chance. HSE06's type of doping was right in 24 of 26 cases. No formation energy was checked against a measurement."], "members": [{"member": "v_W–v_Se", "note": "HSE06's gap is 2.08 eV.", "HSE06": 0.01, "screened hybrid": 0.04, "r²SCAN+rVV10": 0.05, "rev-vdW-DF2": 0.05}, {"member": "Al_W–v_Se", "note": "HSE06's gap is 2.08 eV.", "HSE06": 0.03, "screened hybrid": 0.07, "r²SCAN+rVV10": 0.08, "rev-vdW-DF2": 0.05}, {"member": "Si_W–v_Se", "note": "HSE06's gap is 2.08 eV.", "HSE06": 0.16, "screened hybrid": 0.16, "r²SCAN+rVV10": 0.16, "rev-vdW-DF2": 0.2}, {"member": "Sc_W–v_Se", "note": "HSE06's gap is 2.08 eV.", "HSE06": -0.21, "screened hybrid": -0.18, "r²SCAN+rVV10": -0.16, "rev-vdW-DF2": -0.19}, {"member": "Ti_W–v_Se", "note": "HSE06's gap is 2.08 eV.", "HSE06": -0.32, "screened hybrid": -0.28, "r²SCAN+rVV10": -0.23, "rev-vdW-DF2": -0.23}, {"member": "V_W–v_Se", "note": "HSE06's gap is 2.08 eV. In rev-vdW-DF2 and r²SCAN+rVV10 with spin–orbit coupling a carrier spreads over the cell, unlike in HSE06.", "HSE06": -0.38, "screened hybrid": -0.41, "r²SCAN+rVV10": -0.36, "rev-vdW-DF2": -0.37}, {"member": "Cr_W–v_Se", "note": "HSE06's gap is 2.08 eV. At the charge 0, r²SCAN+rVV10 has another shape or spin than HSE06, and rev-vdW-DF2 starts from that.", "HSE06": -0.04, "screened hybrid": -0.06, "r²SCAN+rVV10": -0.06, "rev-vdW-DF2": 0.09}, {"member": "Mn_W–v_Se", "note": "HSE06's gap is 2.08 eV.", "HSE06": 0.28, "screened hybrid": 0.31, "r²SCAN+rVV10": 0.34, "rev-vdW-DF2": 0.46}, {"member": "Fe_W–v_Se", "note": "HSE06's gap is 2.08 eV. At the charge 0, r²SCAN+rVV10 has another shape or spin than HSE06, and rev-vdW-DF2 starts from that. At the charge -1, r²SCAN+rVV10 has another shape or spin than HSE06, and rev-vdW-DF2 starts from that.", "HSE06": 0.13, "screened hybrid": 0.16, "r²SCAN+rVV10": 0.3, "rev-vdW-DF2": 0.46}, {"member": "Co_W–v_Se", "note": "HSE06's gap is 2.08 eV.", "HSE06": 0.2, "screened hybrid": 0.25, "r²SCAN+rVV10": 0.26, "rev-vdW-DF2": 0.38}, {"member": "Ni_W–v_Se", "note": "HSE06's gap is 2.08 eV. At the charge -1, r²SCAN+rVV10 has another shape or spin than HSE06, and rev-vdW-DF2 starts from that.", "HSE06": 0.28, "screened hybrid": 0.32, "r²SCAN+rVV10": 0.27, "rev-vdW-DF2": 0.39}, {"member": "Cu_W–v_Se", "note": "HSE06's gap is 2.08 eV.", "HSE06": 0.19, "screened hybrid": 0.21, "r²SCAN+rVV10": 0.2, "rev-vdW-DF2": 0.15}, {"member": "Zn_W–v_Se", "note": "HSE06's gap is 2.08 eV.", "HSE06": 0.05, "screened hybrid": 0.07, "r²SCAN+rVV10": 0.08, "rev-vdW-DF2": 0.04}, {"member": "Zr_W–v_Se", "note": "HSE06's gap is 2.08 eV.", "HSE06": -0.4, "screened hybrid": -0.37, "r²SCAN+rVV10": -0.33, "rev-vdW-DF2": -0.32}, {"member": "Nb_W–v_Se", "note": "HSE06's gap is 2.08 eV. In rev-vdW-DF2 and r²SCAN+rVV10 with spin–orbit coupling a carrier spreads over the cell, unlike in HSE06.", "HSE06": -0.49, "screened hybrid": -0.45, "r²SCAN+rVV10": -0.4, "rev-vdW-DF2": -0.38}, {"member": "Mo_W–v_Se", "note": "HSE06's gap is 2.08 eV.", "HSE06": 0.44, "screened hybrid": 0.48, "r²SCAN+rVV10": 0.5, "rev-vdW-DF2": 0.56}, {"member": "Ru_W–v_Se", "note": "HSE06's gap is 2.08 eV.", "HSE06": 0.63, "screened hybrid": 0.66, "r²SCAN+rVV10": 0.67, "rev-vdW-DF2": 0.69}, {"member": "Pd_W–v_Se", "note": "HSE06's gap is 2.08 eV.", "HSE06": 0.5, "screened hybrid": 0.45, "r²SCAN+rVV10": 0.47, "rev-vdW-DF2": 0.38}, {"member": "Sn_W–v_Se", "note": "HSE06's gap is 2.08 eV. At the charge 0, r²SCAN+rVV10 has another shape or spin than HSE06, and rev-vdW-DF2 starts from that.", "HSE06": -0.04, "screened hybrid": -0.01, "r²SCAN+rVV10": 0.01, "rev-vdW-DF2": 0.01}, {"member": "Sb_W–v_Se", "note": "HSE06's gap is 2.08 eV.", "HSE06": -0.1, "screened hybrid": -0.07, "r²SCAN+rVV10": -0.06, "rev-vdW-DF2": -0.1}, {"member": "Hf_W–v_Se", "note": "HSE06's gap is 2.08 eV.", "HSE06": -0.4, "screened hybrid": -0.37, "r²SCAN+rVV10": -0.33, "rev-vdW-DF2": -0.32}, {"member": "Ta_W–v_Se", "note": "HSE06's gap is 2.08 eV. In rev-vdW-DF2 and r²SCAN+rVV10 with spin–orbit coupling a carrier spreads over the cell, unlike in HSE06.", "HSE06": -0.49, "screened hybrid": -0.45, "r²SCAN+rVV10": -0.39, "rev-vdW-DF2": -0.38}, {"member": "Re_W–v_Se", "note": "HSE06's gap is 2.08 eV.", "HSE06": 0.52, "screened hybrid": 0.55, "r²SCAN+rVV10": 0.55, "rev-vdW-DF2": 0.47}, {"member": "Pt_W–v_Se", "note": "HSE06's gap is 2.08 eV. At the charge -1, r²SCAN+rVV10 has another shape or spin than HSE06, and rev-vdW-DF2 starts from that.", "HSE06": 0.62, "screened hybrid": 0.62, "r²SCAN+rVV10": 0.57, "rev-vdW-DF2": 0.46}], "agreement": {"margin": 0.1, "all methods": {"on_each_member's_sign": {"agree": 18, "disagree": 0, "too_close_to_tell": 6}, "on_each_pair's_order": {"agree": 207, "disagree": 0, "too_close_to_tell": 69}}, "screened hybrid against HSE06": {"on_each_member's_sign": {"agree": 18, "disagree": 0, "too_close_to_tell": 6}, "on_each_pair's_order": {"agree": 230, "disagree": 0, "too_close_to_tell": 46}, "mean_difference": 0.0221, "mean_absolute_difference_as_percent_of_the_mean_size": 10.6, "mean_absolute_difference_in_changes_between_members_as_percent_of_their_mean_size": 5.9}, "r²SCAN+rVV10 against HSE06": {"on_each_member's_sign": {"agree": 18, "disagree": 0, "too_close_to_tell": 6}, "on_each_pair's_order": {"agree": 224, "disagree": 0, "too_close_to_tell": 52}, "mean_difference": 0.0425, "mean_absolute_difference_as_percent_of_the_mean_size": 17.9, "mean_absolute_difference_in_changes_between_members_as_percent_of_their_mean_size": 12.8}, "rev-vdW-DF2 against HSE06": {"on_each_member's_sign": {"agree": 18, "disagree": 0, "too_close_to_tell": 6}, "on_each_pair's_order": {"agree": 210, "disagree": 0, "too_close_to_tell": 66}, "mean_difference": 0.0575, "mean_absolute_difference_as_percent_of_the_mean_size": 31.0, "mean_absolute_difference_in_changes_between_members_as_percent_of_their_mean_size": 27.4}}}]}